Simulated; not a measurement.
{"material": "YB₂ on 6H-SiC(0001)", "family": "contacts to silicon carbide", "design": {"semiconductor": "6H-SiC", "face": "(0001)", "contact": "YB2"}, "name": "YB₂ on 6H-SiC(0001)", "semiconductor": "6H-SiC", "semiconductor_face": "(0001)", "contact": "YB2", "contact_structure": "relaxed from COD 1510853", "contact_space_group": "P6/mmm", "spin": "none, so any magnetic order is left out", "terminating_element": null, "segregated_element": null, "method": "Periodic cells of alternating semiconductor and contact, each with two interfaces and its own orientation of the contact, which takes the strain. The learned potential PET-MAD chose each cell's endings and arrangement. Our DFT code then relaxed all but the semiconductor's middle in r²SCAN (PAW, 480 eV). A barrier joins r²SCAN's Fermi level to the bulk's HSE06 band edges through the electrostatic potential in that middle, with spin–orbit coupling in the valence edge. It is the named face's, and the interface energy is the mean of that face's and the opposite one's. The interface energy is against the bulk semiconductor and the strained contact, whose strain energy is the learned potential's, at the chemical potentials given, which are in the middle of any range that is left free, and against the pure element for any added atoms. That with no reservoir has each cell at the potentials that favour it least, of those that the two crystals allow. A relaxation has settled once its forces are under 0.12 eV/Å and the next step promises under 0.03 eV, or once they are under 0.35 eV/Å and two steps have gained under 0.03 eV.", "check_against_measurements": {"summary": "This method failed its comparison with measurements on such contacts. Against 8 published barriers of cleanly laid or reacted contacts on bare 6H-SiC, it was 0.39 eV off (root mean square), and 0.18 eV too high on average. Seven more, on oxygen-covered 3C-SiC, were 0.71 eV too low. Over all 15, the difference between two contacts was 0.51 eV off, which is worse than the 0.41 eV of predicting none, and had the right sign in only 12 of 23 pairs that differ by 0.2 eV or more. Most compounds, and interface energies, are unchecked. The calculated gaps are 0.11 to 0.14 eV under the measured ones in Hara's thesis (Kyoto University). So these values are this method's, and aren't known to be a real contact's.", "properties": {}}, "notes": ["on this polar face the barrier is rough, as the potential's slope in the semiconductor's middle is followed in a straight line to the face", "every interface is clean and at 0 K; the search lets the outer 3 to 4 Å of each crystal mix, which for a reactive metal can take up most or all of the contact, as that may be only 11 Å thick", "the search is short and can miss the lowest arrangement, and the barriers have no image lowering or band bending", "the k-mesh is shifted to leave out the zone's centre, so states at a band's very edge aren't sampled; a negative barrier means that the Fermi level lies in the band, and its size is rough", "VASP supplied the band edges' small steps from the k-mesh to the true extrema, and the spin–orbit shift", "the search could add or remove outer atoms, so the element that meets the contact needn't be the one that usually ends this face"], "electron_barrier_eV": 1.18, "hole_barrier_eV": 1.73, "hse06_band_gap_eV": 2.91, "interface_energy_J_per_m2": 1.65, "interface_energy_with_no_reservoir_J_per_m2": 2.21, "values_are": "means over the cells", "cells_without_a_result": 0, "barrier_standard_error_eV": 0.22, "barrier_standard_error_is": "from these cells' scatter", "chemical_potentials_against_the_elements_eV": {"Si": -0.36, "C": -0.36, "Y": -0.96, "B": -0.48}, "cells": [{"contact_face": "(10-10)", "contact_strains_percent": [5.6, -2.6], "area_angstrom2": 65.6, "formula": "C73B43Si72Y26", "electron_barrier_eV": 0.93, "hole_barrier_eV": 1.98, "interface_energy_J_per_m2": 1.67, "rough_electron_barrier_at_the_opposite_face_eV": 1.62, "k_mesh": [6, 2, 1], "largest_force_eV_per_angstrom": 0.09, "relaxation_settled": true, "thickest_mixed_layer_angstrom": 0.2, "contact_atoms": 69, "contact_atoms_over_3.6_angstrom_from_the_semiconductors": 50, "structure_from_the_learned_potential": {"lattice_angstrom": [[0.0, 5.329, 0.0], [-12.307, 0.0, 0.0], [-1.535, 0.895, 37.218]], "species": ["Y", "Y", "Y", "Y", "Y", "B", "B", "B", "B", "B", "B", "B", "B", "B", "B", "Y", "Y", "Y", "Y", "Y", "Y", "C", "C", "C", "C", "C", "C", "C", "C", "Si", "Si", "Si", "Si", "Si", "Si", "Si", "Si", "C", "C", "C", "C", "C", "C", "C", "C", "Si", "Si", "Si", "Si", "Si", "Si", "Si", "Si", "C", "C", "C", "C", "C", "C", "C", "C", "Si", "Si", "Si", "Si", "Si", "Si", "Si", "Si", "C", "C", "C", "C", "C", "C", "C", "C", "Si", "Si", "Si", "Si", "Si", "Si", "Si", "Si", "C", "C", "C", "C", "C", "C", "C", "C", "Si", "Si", "Si", "Si", "Si", "Si", "Si", "Si", "C", "C", "C", "C", "C", "C", "C", "C", "Si", "Si", "Si", "Si", "Si", "Si", "Si", "Si", "C", "C", "C", "C", "C", "C", "C", "C", "Si", "Si", "Si", "Si", "Si", "Si", "Si", "Si", "C", "C", "C", "C", "C", "C", "C", "C", "Si", "Si", "Si", "Si", "Si", "Si", "Si", "Si", "C", "C", "C", "C", "C", "C", "C", "C", "Si", "Si", "Si", "Si", "Si", "Si", "Si", "Si", "B", "C", "B", "B", "Y", "Y", "Y", "Y", "Y", "B", "B", "B", "B", "B", "B", "B", "B", "B", "B", "Y", "Y", "Y", "Y", "Y", "B", "B", "B", "B", "B", "B", "B", "B", "B", "B", "Y", "Y", "Y", "Y", "Y", "B", "B", "B", "B", "B", "B", "B", "B", "B", "B"], "cartesian_positions_angstrom": [[-3.386, 4.274, -15.616], [-0.951, 1.16, -15.632], [-10.817, 3.394, -15.617], [-5.856, 2.178, -15.548], [-8.352, 0.198, -15.547], [-8.357, 2.836, -14.796], [-5.843, 4.879, -14.8], [-10.85, 0.715, -14.713], [-3.353, 1.616, -14.712], [-0.948, 3.816, -14.655], [-7.088, 3.868, -14.034], [-9.642, 1.794, -13.939], [-4.553, 0.559, -13.979], [-2.164, 2.712, -13.902], [-12.067, 4.937, -13.891], [-2.208, 5.183, -12.532], [-12.12, 2.344, -12.527], [-4.332, 2.628, -12.36], [-9.925, 5.097, -12.364], [-6.164, 5.282, -12.201], [-8.016, 2.544, -12.203], [-6.143, 3.567, -10.45], [-3.059, 3.577, -10.434], [-4.594, 0.925, -10.438], [-7.716, 0.884, -10.427], [-10.801, 0.861, -10.398], [-1.504, 0.868, -10.411], [-9.261, 3.55, -10.392], [0.002, 3.5, -10.368], [-3.019, 1.782, -9.807], [-4.562, 4.469, -9.786], [-6.134, 1.806, -9.776], [-1.506, 4.41, -9.775], [-7.724, 4.448, -9.762], [-9.297, 1.758, -9.75], [-10.822, 4.4, -9.731], [-0.012, 1.73, -9.727], [-4.617, 4.451, -7.891], [-3.074, 1.785, -7.892], [-6.156, 1.781, -7.888], [-7.69, 4.44, -7.877], [-9.232, 1.771, -7.864], [-1.54, 4.439, -7.864], [-10.771, 4.435, -7.842], [-12.308, 1.766, -7.834], [-4.609, 2.671, -7.26], [-3.074, 0.008, -7.253], [-6.151, 0.003, -7.252], [-7.694, 2.663, -7.245], [-1.542, 2.665, -7.235], [-9.233, 5.324, -7.232], [-10.773, 2.657, -7.221], [-0.007, 5.321, -7.219], [-9.23, -0.001, -5.341], [-10.768, 2.661, -5.333], [-6.154, 5.33, -5.354], [-7.692, 2.665, -5.349], [-3.08, 5.332, -5.351], [-4.617, 2.666, -5.357], [-0.002, -0.004, -5.33], [-1.542, 2.665, -5.339], [-10.769, 4.438, -4.716], [-0.004, 1.774, -4.717], [-7.69, 4.442, -4.722], [-9.229, 1.776, -4.719], [-4.615, 4.442, -4.727], [-6.152, 1.777, -4.726], [-1.543, 4.441, -4.72], [-3.079, 1.777, -4.724], [-10.768, 4.441, -2.831], [0.0, 1.776, -2.831], [-7.692, 4.441, -2.831], [-9.23, 1.776, -2.831], [-4.615, 4.441, -2.831], [-6.153, 1.776, -2.831], [-1.538, 4.441, -2.831], [-3.077, 1.776, -2.831], [0.0, 3.553, -2.204], [-1.538, 0.888, -2.204], [-9.23, 3.553, -2.204], [-10.768, 0.888, -2.204], [-6.153, 3.553, -2.204], [-7.692, 0.888, -2.204], [-3.077, 3.553, -2.204], [-4.615, 0.888, -2.204], [0.0, 3.553, -0.317], [-1.538, 0.888, -0.317], [-9.23, 3.553, -0.317], [-10.768, 0.888, -0.317], [-6.153, 3.553, -0.317], [-7.692, 0.888, -0.317], [-3.077, 3.553, -0.317], [-4.615, 0.888, -0.317], [-9.23, 0.0, 0.314], [-10.768, 2.664, 0.314], [-6.153, 5.329, 0.314], [-7.692, 2.664, 0.314], [-3.077, 5.329, 0.314], [-4.615, 2.664, 0.314], [0.0, 0.0, 0.314], [-1.538, 2.664, 0.314], [-9.23, 0.0, 2.206], [-10.768, 2.664, 2.206], [-6.153, 5.329, 2.206], [-7.692, 2.664, 2.206], [-3.077, 5.329, 2.206], [-4.615, 2.664, 2.206], [0.0, 0.0, 2.206], [-1.538, 2.664, 2.206], [0.0, 3.553, 2.831], [-1.538, 0.888, 2.831], [-9.23, 3.553, 2.831], [-10.768, 0.888, 2.831], [-6.153, 3.553, 2.831], [-7.692, 0.888, 2.831], [-3.077, 3.553, 2.831], [-4.615, 0.888, 2.831], [-0.013, 3.558, 4.724], [-1.549, 0.883, 4.726], [-9.227, 3.555, 4.715], [-10.777, 0.9, 4.709], [-6.144, 3.548, 4.732], [-7.681, 0.877, 4.711], [-3.074, 3.556, 4.743], [-4.606, 0.892, 4.734], [-10.775, 4.454, 5.312], [-0.023, 1.778, 5.335], [-7.682, 4.432, 5.346], [-9.218, 1.767, 5.308], [-4.61, 4.451, 5.366], [-6.152, 1.765, 5.35], [-1.544, 4.446, 5.378], [-3.067, 1.781, 5.373], [-9.217, 1.747, 7.177], [-10.783, 4.454, 7.182], [-0.038, 1.786, 7.227], [-6.158, 1.753, 7.247], [-7.679, 4.415, 7.248], [-4.604, 4.464, 7.274], [-3.054, 1.801, 7.292], [-1.539, 4.469, 7.313], [-10.767, 2.655, 7.705], [-9.234, 5.298, 7.808], [-4.629, 2.67, 7.842], [-7.7, 2.628, 7.86], [-12.285, 0.026, 7.886], [-6.157, 5.313, 7.919], [-3.079, 0.039, 7.945], [-1.524, 2.711, 7.957], [-10.749, 2.61, 9.504], [-4.657, 2.673, 9.682], [-9.255, 5.235, 9.708], [-7.729, 2.573, 9.779], [-12.217, 0.056, 9.817], [-6.171, 5.277, 9.869], [-3.08, 0.107, 9.915], [-1.487, 2.806, 9.979], [-9.336, 1.692, 10.26], [-10.745, 4.24, 10.302], [-7.76, 4.356, 10.385], [-4.586, 4.363, 10.433], [-3.131, 1.981, 10.437], [-12.155, 1.87, 10.441], [-6.143, 1.768, 10.5], [-1.461, 4.744, 10.592], [-11.13, 2.824, 12.143], [-1.242, 0.034, 12.371], [-4.287, 3.134, 12.456], [-5.732, 2.071, 12.471], [-6.382, 4.75, 12.792], [-3.564, 0.511, 12.844], [-1.355, 2.879, 12.838], [-11.115, 0.101, 12.86], [-8.504, 2.426, 12.876], [-11.073, 2.704, 13.878], [-1.251, 0.266, 13.948], [-6.112, 1.657, 14.11], [-3.76, 3.535, 14.108], [-8.604, 4.808, 14.186], [-12.328, 1.49, 14.841], [-9.856, 3.776, 14.881], [-7.431, 0.59, 14.938], [-2.485, 4.598, 14.942], [-4.934, 2.582, 15.082], [-4.95, 5.246, 15.866], [-2.49, 1.99, 15.843], [-9.864, 1.067, 15.827], [-7.391, 3.196, 15.879], [-12.314, 4.156, 15.825], [-4.935, 2.585, 16.89], [-2.477, 4.677, 16.818], [-9.871, 3.704, 16.828], [-7.415, 0.523, 16.861], [-12.33, 1.517, 16.771], [-6.18, 1.542, 17.798], [-3.708, 3.638, 17.785], [-11.098, 2.614, 17.732], [-8.644, 4.764, 17.764], [-1.244, 0.442, 17.73], [-6.18, 4.194, 18.743], [-3.714, 0.975, 18.716], [-11.094, 5.294, 18.712], [-8.641, 2.096, 18.743], [-1.25, 3.125, 18.7], [-6.164, 1.52, 19.681], [-3.7, 3.644, 19.674], [-11.118, 2.62, 19.66], [-8.644, 4.752, 19.676], [-1.253, 0.463, 19.657], [-7.399, 0.457, 20.597], [-4.933, 2.562, 20.585], [-12.34, 1.564, 20.573], [-9.885, 3.707, 20.595], [-2.479, 4.718, 20.57]]}, "structure_relaxed_in_r2scan": {"lattice_angstrom": [[0.0, 5.329, 0.0], [-12.307, 0.0, 0.0], [-1.508, 0.918, 37.185]], "species": ["Y", "Y", "Y", "Y", "Y", "B", "B", "B", "B", "B", "B", "B", "B", "B", "B", "Y", "Y", "Y", "Y", "Y", "Y", "C", "C", "C", "C", "C", "C", "C", "C", "Si", "Si", "Si", "Si", "Si", "Si", "Si", "Si", "C", "C", "C", "C", "C", "C", "C", "C", "Si", "Si", "Si", "Si", "Si", "Si", "Si", "Si", "C", "C", "C", "C", "C", "C", "C", "C", "Si", "Si", "Si", "Si", "Si", "Si", "Si", "Si", "C", "C", "C", "C", "C", "C", "C", "C", "Si", "Si", "Si", "Si", "Si", "Si", "Si", "Si", "C", "C", "C", "C", "C", "C", "C", "C", "Si", "Si", "Si", "Si", "Si", "Si", "Si", "Si", "C", "C", "C", "C", "C", "C", "C", "C", "Si", "Si", "Si", "Si", "Si", "Si", "Si", "Si", "C", "C", "C", "C", "C", "C", "C", "C", "Si", "Si", "Si", "Si", "Si", "Si", "Si", "Si", "C", "C", "C", "C", "C", "C", "C", "C", "Si", "Si", "Si", "Si", "Si", "Si", "Si", "Si", "C", "C", "C", "C", "C", "C", "C", "C", "Si", "Si", "Si", "Si", "Si", "Si", "Si", "Si", "B", "C", "B", "B", "Y", "Y", "Y", "Y", "Y", "B", "B", "B", "B", "B", "B", "B", "B", "B", "B", "Y", "Y", "Y", "Y", "Y", "B", "B", "B", "B", "B", "B", "B", "B", "B", "B", "Y", "Y", "Y", "Y", "Y", "B", "B", "B", "B", "B", "B", "B", "B", "B", "B"], "cartesian_positions_angstrom": [[-3.42, 4.272, -15.61], [-0.974, 1.128, -15.624], [-10.837, 3.343, -15.6], [-5.881, 2.171, -15.542], [-8.369, 0.141, -15.546], [-8.381, 2.789, -14.811], [-5.864, 4.861, -14.803], [-10.859, 0.654, -14.768], [-3.388, 1.622, -14.722], [-0.973, 3.787, -14.691], [-7.129, 3.842, -14.046], [-9.66, 1.738, -13.977], [-4.58, 0.556, -14.002], [-2.173, 2.695, -13.94], [-12.105, 4.901, -13.934], [-2.188, 5.128, -12.513], [-12.16, 2.29, -12.513], [-4.308, 2.584, -12.333], [-10.016, 5.053, -12.389], [-6.197, 5.236, -12.201], [-8.078, 2.511, -12.212], [-6.13, 3.555, -10.454], [-3.049, 3.594, -10.438], [-4.591, 0.926, -10.435], [-7.696, 0.887, -10.423], [-10.795, 0.881, -10.403], [-1.495, 0.892, -10.421], [-9.247, 3.564, -10.39], [0.01, 3.523, -10.385], [-3.009, 1.794, -9.802], [-4.558, 4.475, -9.786], [-6.13, 1.8, -9.768], [-1.493, 4.429, -9.772], [-7.716, 4.446, -9.762], [-9.291, 1.762, -9.748], [-10.818, 4.418, -9.734], [-0.003, 1.752, -9.722], [-4.612, 4.456, -7.885], [-3.065, 1.79, -7.888], [-6.148, 1.789, -7.876], [-7.68, 4.446, -7.872], [-9.227, 1.781, -7.861], [-1.53, 4.45, -7.866], [-10.764, 4.446, -7.846], [-12.302, 1.777, -7.837], [-4.601, 2.677, -7.258], [-3.067, 0.012, -7.255], [-6.144, 0.009, -7.249], [-7.687, 2.669, -7.243], [-1.534, 2.675, -7.238], [-9.226, 5.332, -7.237], [-10.769, 2.669, -7.226], [0.0, 5.332, -7.224], [-9.225, 0.003, -5.342], [-10.765, 2.665, -5.333], [-6.15, 5.335, -5.348], [-7.688, 2.67, -5.345], [-3.075, 5.336, -5.35], [-4.612, 2.671, -5.353], [0.002, -0.0, -5.332], [-1.538, 2.669, -5.34], [-10.766, 4.442, -4.719], [-0.001, 1.778, -4.72], [-7.688, 4.445, -4.723], [-9.226, 1.779, -4.72], [-4.611, 4.446, -4.727], [-6.149, 1.782, -4.726], [-1.539, 4.444, -4.722], [-3.075, 1.781, -4.725], [-10.768, 4.441, -2.831], [0.0, 1.776, -2.831], [-7.692, 4.441, -2.831], [-9.23, 1.776, -2.831], [-4.615, 4.441, -2.831], [-6.153, 1.776, -2.831], [-1.538, 4.441, -2.831], [-3.077, 1.776, -2.831], [0.0, 3.553, -2.204], [-1.538, 0.888, -2.204], [-9.23, 3.553, -2.204], [-10.768, 0.888, -2.204], [-6.153, 3.553, -2.204], [-7.692, 0.888, -2.204], [-3.077, 3.553, -2.204], [-4.615, 0.888, -2.204], [0.0, 3.553, -0.317], [-1.538, 0.888, -0.317], [-9.23, 3.553, -0.317], [-10.768, 0.888, -0.317], [-6.153, 3.553, -0.317], [-7.692, 0.888, -0.317], [-3.077, 3.553, -0.317], [-4.615, 0.888, -0.317], [-9.23, 0.0, 0.314], [-10.768, 2.664, 0.314], [-6.153, 5.329, 0.314], [-7.692, 2.664, 0.314], [-3.077, 5.329, 0.314], [-4.615, 2.664, 0.314], [0.0, 0.0, 0.314], [-1.538, 2.664, 0.314], [-9.23, 0.0, 2.206], [-10.768, 2.664, 2.206], [-6.153, 5.329, 2.206], [-7.692, 2.664, 2.206], [-3.077, 5.329, 2.206], [-4.615, 2.664, 2.206], [0.0, 0.0, 2.206], [-1.538, 2.664, 2.206], [0.0, 3.553, 2.831], [-1.538, 0.888, 2.831], [-9.23, 3.553, 2.831], [-10.768, 0.888, 2.831], [-6.153, 3.553, 2.831], [-7.692, 0.888, 2.831], [-3.077, 3.553, 2.831], [-4.615, 0.888, 2.831], [-0.014, 3.559, 4.723], [-1.548, 0.887, 4.723], [-9.23, 3.556, 4.716], [-10.779, 0.9, 4.707], [-6.146, 3.55, 4.732], [-7.685, 0.88, 4.709], [-3.076, 3.556, 4.742], [-4.608, 0.894, 4.734], [-10.777, 4.456, 5.316], [-0.025, 1.78, 5.338], [-7.684, 4.435, 5.349], [-9.222, 1.768, 5.312], [-4.611, 4.453, 5.368], [-6.155, 1.767, 5.352], [-1.546, 4.45, 5.376], [-3.067, 1.782, 5.374], [-9.22, 1.751, 7.176], [-10.782, 4.457, 7.18], [-0.038, 1.789, 7.222], [-6.163, 1.753, 7.244], [-7.688, 4.42, 7.249], [-4.608, 4.461, 7.27], [-3.059, 1.801, 7.289], [-1.541, 4.472, 7.305], [-10.769, 2.658, 7.712], [-9.241, 5.305, 7.828], [-4.633, 2.67, 7.848], [-7.707, 2.631, 7.865], [-12.287, 0.03, 7.884], [-6.159, 5.31, 7.921], [-3.082, 0.039, 7.948], [-1.526, 2.718, 7.96], [-10.754, 2.629, 9.502], [-4.661, 2.672, 9.681], [-9.268, 5.256, 9.729], [-7.735, 2.573, 9.769], [-12.231, 0.069, 9.802], [-6.17, 5.28, 9.868], [-3.08, 0.104, 9.908], [-1.492, 2.808, 9.975], [-9.356, 1.709, 10.307], [-10.758, 4.258, 10.298], [-7.775, 4.348, 10.41], [-4.588, 4.366, 10.446], [-3.13, 1.971, 10.451], [-12.156, 1.881, 10.433], [-6.154, 1.768, 10.483], [-1.464, 4.746, 10.599], [-11.098, 2.775, 12.145], [-1.246, 0.065, 12.379], [-4.257, 3.15, 12.412], [-5.747, 2.063, 12.461], [-6.382, 4.742, 12.816], [-3.584, 0.542, 12.899], [-1.335, 2.872, 12.853], [-11.107, 0.09, 12.872], [-8.479, 2.406, 12.925], [-11.068, 2.699, 13.888], [-1.262, 0.256, 13.957], [-6.082, 1.638, 14.109], [-3.774, 3.517, 14.091], [-8.606, 4.808, 14.2], [-12.324, 1.479, 14.853], [-9.85, 3.752, 14.904], [-7.409, 0.557, 14.964], [-2.482, 4.597, 14.94], [-4.917, 2.553, 15.09], [-4.937, 5.223, 15.885], [-2.467, 1.98, 15.846], [-9.869, 1.075, 15.815], [-7.395, 3.197, 15.893], [-12.308, 4.156, 15.831], [-4.932, 2.578, 16.892], [-2.471, 4.669, 16.824], [-9.878, 3.704, 16.818], [-7.394, 0.507, 16.863], [-12.321, 1.509, 16.784], [-6.174, 1.545, 17.781], [-3.702, 3.642, 17.778], [-11.098, 2.599, 17.727], [-8.633, 4.763, 17.757], [-1.246, 0.436, 17.724], [-6.178, 4.185, 18.736], [-3.706, 0.966, 18.718], [-11.086, 5.282, 18.701], [-8.638, 2.083, 18.741], [-1.248, 3.118, 18.699], [-6.162, 1.517, 19.667], [-3.702, 3.64, 19.657], [-11.111, 2.612, 19.636], [-8.64, 4.748, 19.644], [-1.244, 0.457, 19.634], [-7.392, 0.463, 20.564], [-4.927, 2.567, 20.543], [-12.334, 1.544, 20.54], [-9.874, 3.69, 20.556], [-2.478, 4.709, 20.543]]}}, {"contact_face": "(0001)", "contact_strains_percent": [5.8, 5.8], "area_angstrom2": 73.8, "formula": "C81B42Si81Y28", "electron_barrier_eV": 1.62, "hole_barrier_eV": 1.29, "interface_energy_J_per_m2": 1.47, "rough_electron_barrier_at_the_opposite_face_eV": 1.92, "k_mesh": [4, 4, 1], "largest_force_eV_per_angstrom": 0.065, "relaxation_settled": true, "thickest_mixed_layer_angstrom": 0.0, "contact_atoms": 70, "contact_atoms_over_3.6_angstrom_from_the_semiconductors": 56, "structure_from_the_learned_potential": {"lattice_angstrom": [[9.23, 0.0, 0.0], [-4.615, 7.993, 0.0], [2.491, 2.384, 36.831]], "species": ["B", "B", "B", "B", "B", "B", "B", "B", "B", "B", "B", "B", "B", "B", "Y", "Y", "Y", "Y", "Y", "Y", "Y", "C", "C", "C", "C", "C", "C", "C", "C", "C", "Si", "Si", "Si", "Si", "Si", "Si", "Si", "Si", "Si", "C", "C", "C", "C", "C", "C", "C", "C", "C", "Si", "Si", "Si", "Si", "Si", "Si", "Si", "Si", "Si", "C", "C", "C", "C", "C", "C", "C", "C", "C", "Si", "Si", "Si", "Si", "Si", "Si", "Si", "Si", "Si", "C", "C", "C", "C", "C", "C", "C", "C", "C", "Si", "Si", "Si", "Si", "Si", "Si", "Si", "Si", "Si", "C", "C", "C", "C", "C", "C", "C", "C", "C", "Si", "Si", "Si", "Si", "Si", "Si", "Si", "Si", "Si", "C", "C", "C", "C", "C", "C", "C", "C", "C", "Si", "Si", "Si", "Si", "Si", "Si", "Si", "Si", "Si", "C", "C", "C", "C", "C", "C", "C", "C", "C", "Si", "Si", "Si", "Si", "Si", "Si", "Si", "Si", "Si", "C", "C", "C", "C", "C", "C", "C", "C", "C", "Si", "Si", "Si", "Si", "Si", "Si", "Si", "Si", "Si", "C", "C", "C", "C", "C", "C", "C", "C", "C", "Si", "Si", "Si", "Si", "Si", "Si", "Si", "Si", "Si", "Y", "Y", "Y", "Y", "Y", "Y", "Y", "B", "B", "B", "B", "B", "B", "B", "B", "B", "B", "B", "B", "B", "B", "Y", "Y", "Y", "Y", "Y", "Y", "Y", "B", "B", "B", "B", "B", "B", "B", "B", "B", "B", "B", "B", "B", "B", "Y", "Y", "Y", "Y", "Y", "Y", "Y"], "cartesian_positions_angstrom": [[-0.08, 3.078, -14.332], [3.168, 4.2, -14.327], [7.779, 1.534, -14.324], [4.524, 0.448, -14.325], [2.522, 0.856, -14.318], [1.881, 2.697, -14.313], [5.219, 3.814, -14.312], [2.514, 6.14, -14.306], [0.54, 6.519, -14.303], [5.854, 1.939, -14.298], [-0.768, 5.027, -14.296], [3.813, 7.63, -14.295], [-2.711, 5.365, -14.292], [-3.42, 7.268, -14.288], [4.498, 5.662, -12.562], [0.473, 1.16, -12.507], [-1.449, 7.036, -12.504], [1.211, 4.607, -12.491], [-1.963, 3.438, -12.471], [3.919, 2.363, -12.446], [6.414, 0.005, -12.379], [4.606, 0.85, -10.489], [7.716, 0.922, -10.468], [-0.011, 3.548, -10.451], [1.562, 6.213, -10.455], [3.059, 3.571, -10.435], [6.099, 3.575, -10.392], [1.564, 0.866, -10.381], [-1.544, 6.18, -10.323], [4.629, 6.239, -10.303], [6.138, 1.789, -9.829], [0.012, 7.074, -9.79], [3.102, 7.112, -9.789], [3.062, 1.757, -9.771], [0.001, 1.794, -9.758], [-3.074, 7.094, -9.753], [4.596, 4.453, -9.754], [-1.547, 4.443, -9.752], [1.544, 4.439, -9.74], [6.149, 1.77, -7.906], [0.006, 7.105, -7.88], [3.067, 7.118, -7.877], [3.087, 1.778, -7.874], [0.003, 1.776, -7.866], [1.531, 4.443, -7.858], [-1.544, 4.423, -7.854], [4.604, 4.442, -7.853], [-3.07, 7.107, -7.847], [6.15, 0.004, -7.251], [4.62, 2.666, -7.247], [3.081, -0.003, -7.242], [7.684, 2.653, -7.245], [0.001, -0.004, -7.241], [3.074, 5.34, -7.239], [-0.01, 5.33, -7.239], [1.543, 2.661, -7.239], [6.149, 5.328, -7.234], [-0.002, -0.0, -5.343], [7.688, 2.659, -5.346], [6.152, 5.327, -5.338], [-1.536, 7.994, -5.343], [1.539, 2.664, -5.344], [-0.003, 5.33, -5.343], [1.536, 7.996, -5.348], [4.617, 2.663, -5.346], [3.073, 5.333, -5.342], [3.074, 7.108, -4.723], [6.152, 1.775, -4.722], [4.614, 4.441, -4.724], [-3.076, 7.106, -4.724], [-0.002, 1.774, -4.723], [-1.541, 4.438, -4.723], [0.0, 7.107, -4.723], [3.08, 1.776, -4.723], [1.537, 4.442, -4.723], [3.077, 7.105, -2.831], [6.153, 1.776, -2.831], [4.615, 4.441, -2.831], [-3.077, 7.105, -2.831], [0.0, 1.776, -2.831], [-1.538, 4.441, -2.831], [0.0, 7.105, -2.831], [3.077, 1.776, -2.831], [1.538, 4.441, -2.831], [1.538, 6.217, -2.204], [4.615, 0.888, -2.204], [3.077, 3.553, -2.204], [4.615, 6.217, -2.204], [7.692, 0.888, -2.204], [6.153, 3.553, -2.204], [-1.538, 6.217, -2.204], [1.538, 0.888, -2.204], [0.0, 3.553, -2.204], [1.538, 6.217, -0.317], [4.615, 0.888, -0.317], [3.077, 3.553, -0.317], [4.615, 6.217, -0.317], [7.692, 0.888, -0.317], [6.153, 3.553, -0.317], [-1.538, 6.217, -0.317], [1.538, 0.888, -0.317], [0.0, 3.553, -0.317], [0.0, 0.0, 0.314], [7.692, 2.664, 0.314], [6.153, 5.329, 0.314], [-1.538, 7.993, 0.314], [1.538, 2.664, 0.314], [0.0, 5.329, 0.314], [1.538, 7.993, 0.314], [4.615, 2.664, 0.314], [3.077, 5.329, 0.314], [0.0, 0.0, 2.206], [7.692, 2.664, 2.206], [6.153, 5.329, 2.206], [-1.538, 7.993, 2.206], [1.538, 2.664, 2.206], [0.0, 5.329, 2.206], [1.538, 7.993, 2.206], [4.615, 2.664, 2.206], [3.077, 5.329, 2.206], [1.538, 6.217, 2.831], [4.615, 0.888, 2.831], [3.077, 3.553, 2.831], [4.615, 6.217, 2.831], [7.692, 0.888, 2.831], [6.153, 3.553, 2.831], [-1.538, 6.217, 2.831], [1.538, 0.888, 2.831], [0.0, 3.553, 2.831], [1.532, 6.217, 4.72], [4.617, 0.888, 4.721], [3.077, 3.553, 4.726], [4.614, 6.218, 4.721], [7.692, 0.889, 4.715], [6.157, 3.56, 4.721], [-1.538, 6.217, 4.723], [1.542, 0.883, 4.721], [-0.001, 3.552, 4.722], [3.071, 7.105, 5.339], [6.157, 1.782, 5.34], [4.618, 4.445, 5.35], [-3.075, 7.099, 5.354], [0.003, 1.772, 5.34], [-1.534, 4.445, 5.357], [-0.006, 7.107, 5.354], [3.079, 1.773, 5.35], [1.534, 4.442, 5.35], [3.058, 7.103, 7.22], [0.012, 1.763, 7.223], [6.162, 1.795, 7.222], [3.082, 1.771, 7.24], [1.53, 4.44, 7.24], [4.618, 4.449, 7.24], [-3.076, 7.087, 7.253], [-0.016, 7.114, 7.253], [-1.524, 4.45, 7.257], [4.602, 7.973, 7.841], [6.141, 0.023, 7.841], [-1.512, 2.665, 7.849], [4.618, 2.674, 7.858], [1.545, 2.66, 7.86], [3.068, 5.327, 7.859], [-1.559, 7.997, 7.898], [0.012, 5.346, 7.901], [6.159, 5.311, 7.902], [4.574, 7.927, 9.724], [6.112, 0.067, 9.725], [4.622, 2.689, 9.747], [-1.461, 2.664, 9.74], [3.048, 5.324, 9.749], [1.555, 2.648, 9.75], [-1.602, 7.999, 9.832], [0.029, 5.378, 9.837], [6.172, 5.273, 9.84], [2.977, 7.112, 10.354], [0.049, 1.684, 10.361], [6.205, 1.856, 10.363], [3.107, 1.803, 10.44], [1.544, 4.405, 10.445], [-0.019, 7.199, 10.444], [-3.154, 7.046, 10.447], [4.57, 4.449, 10.448], [-1.456, 4.411, 10.453], [6.285, 4.743, 13.023], [0.411, 5.78, 13.026], [2.436, 0.175, 13.029], [3.045, 3.564, 13.129], [-0.347, 2.516, 13.14], [5.63, 1.175, 13.152], [3.816, 7.013, 13.156], [7.655, 0.9, 14.907], [0.438, 0.56, 14.908], [-1.57, 6.231, 14.907], [6.949, 2.816, 14.91], [1.065, 3.955, 14.911], [1.709, 2.037, 14.911], [1.741, 7.327, 14.911], [2.383, 5.479, 14.911], [4.375, 5.079, 14.912], [5.032, 3.183, 14.912], [-3.504, 6.62, 14.913], [3.689, 1.658, 14.914], [-0.266, 7.705, 14.914], [-0.945, 4.359, 14.916], [6.336, 4.712, 16.822], [0.406, 5.844, 16.823], [2.388, 0.142, 16.824], [-0.261, 2.43, 16.822], [3.711, 6.993, 16.824], [5.676, 1.274, 16.824], [3.041, 3.565, 16.827], [4.362, 5.089, 18.714], [-1.565, 6.232, 18.714], [0.41, 0.523, 18.712], [6.996, 2.806, 18.709], [1.728, 7.374, 18.713], [3.702, 1.662, 18.716], [1.066, 3.944, 18.711], [5.02, 3.187, 18.712], [-0.911, 4.329, 18.714], [-3.548, 6.613, 18.713], [7.655, 0.902, 18.71], [2.389, 5.47, 18.711], [-0.251, 7.751, 18.717], [1.722, 2.04, 18.713], [6.346, 4.711, 20.605], [0.417, 5.848, 20.608], [2.384, 0.132, 20.611], [-0.258, 2.422, 20.606], [3.7, 6.995, 20.607], [5.678, 1.293, 20.609], [3.037, 3.561, 20.607]]}, "structure_relaxed_in_r2scan": {"lattice_angstrom": [[9.23, 0.0, 0.0], [-4.615, 7.993, 0.0], [2.471, 2.368, 36.765]], "species": ["B", "B", "B", "B", "B", "B", "B", "B", "B", "B", "B", "B", "B", "B", "Y", "Y", "Y", "Y", "Y", "Y", "Y", "C", "C", "C", "C", "C", "C", "C", "C", "C", "Si", "Si", "Si", "Si", "Si", "Si", "Si", "Si", "Si", "C", "C", "C", "C", "C", "C", "C", "C", "C", "Si", "Si", "Si", "Si", "Si", "Si", "Si", "Si", "Si", "C", "C", "C", "C", "C", "C", "C", "C", "C", "Si", "Si", "Si", "Si", "Si", "Si", "Si", "Si", "Si", "C", "C", "C", "C", "C", "C", "C", "C", "C", "Si", "Si", "Si", "Si", "Si", "Si", "Si", "Si", "Si", "C", "C", "C", "C", "C", "C", "C", "C", "C", "Si", "Si", "Si", "Si", "Si", "Si", "Si", "Si", "Si", "C", "C", "C", "C", "C", "C", "C", "C", "C", "Si", "Si", "Si", "Si", "Si", "Si", "Si", "Si", "Si", "C", "C", "C", "C", "C", "C", "C", "C", "C", "Si", "Si", "Si", "Si", "Si", "Si", "Si", "Si", "Si", "C", "C", "C", "C", "C", "C", "C", "C", "C", "Si", "Si", "Si", "Si", "Si", "Si", "Si", "Si", "Si", "C", "C", "C", "C", "C", "C", "C", "C", "C", "Si", "Si", "Si", "Si", "Si", "Si", "Si", "Si", "Si", "Y", "Y", "Y", "Y", "Y", "Y", "Y", "B", "B", "B", "B", "B", "B", "B", "B", "B", "B", "B", "B", "B", "B", "Y", "Y", "Y", "Y", "Y", "Y", "Y", "B", "B", "B", "B", "B", "B", "B", "B", "B", "B", "B", "B", "B", "B", "Y", "Y", "Y", "Y", "Y", "Y", "Y"], "cartesian_positions_angstrom": [[-0.037, 3.086, -14.308], [3.156, 4.228, -14.306], [7.773, 1.507, -14.32], [4.545, 0.48, -14.316], [2.559, 0.92, -14.301], [1.914, 2.711, -14.286], [5.302, 3.823, -14.287], [2.529, 6.172, -14.286], [0.538, 6.536, -14.279], [5.894, 1.946, -14.27], [-0.75, 5.063, -14.279], [3.778, 7.658, -14.283], [-2.661, 5.347, -14.285], [-3.397, 7.296, -14.24], [4.546, 5.686, -12.563], [0.476, 1.169, -12.486], [-1.452, 7.079, -12.482], [1.242, 4.609, -12.456], [-1.916, 3.444, -12.44], [3.97, 2.403, -12.402], [6.399, 0.0, -12.299], [4.608, 0.844, -10.504], [7.724, 0.925, -10.473], [-0.016, 3.544, -10.461], [1.55, 6.215, -10.453], [3.044, 3.581, -10.442], [6.077, 3.565, -10.408], [1.574, 0.858, -10.388], [-1.552, 6.176, -10.331], [4.62, 6.236, -10.302], [6.14, 1.789, -9.822], [-0.003, 7.071, -9.782], [3.104, 7.105, -9.777], [3.054, 1.758, -9.773], [0.006, 1.796, -9.754], [-3.081, 7.088, -9.747], [4.584, 4.458, -9.747], [-1.558, 4.445, -9.752], [1.534, 4.44, -9.732], [6.147, 1.766, -7.901], [-0.0, 7.103, -7.876], [3.062, 7.119, -7.871], [3.089, 1.779, -7.878], [0.005, 1.771, -7.868], [1.526, 4.442, -7.859], [-1.551, 4.419, -7.86], [4.599, 4.439, -7.852], [-3.073, 7.105, -7.844], [6.146, 0.001, -7.246], [4.618, 2.665, -7.245], [3.076, -0.003, -7.242], [7.683, 2.651, -7.246], [0.001, -0.007, -7.239], [3.071, 5.339, -7.238], [-0.016, 5.327, -7.24], [1.542, 2.66, -7.241], [6.143, 5.327, -7.236], [-0.004, -0.001, -5.342], [7.688, 2.657, -5.347], [6.15, 5.326, -5.34], [-1.537, 7.996, -5.344], [1.539, 2.663, -5.346], [-0.006, 5.329, -5.345], [1.533, 7.995, -5.347], [4.616, 2.662, -5.346], [3.071, 5.333, -5.343], [3.072, 7.108, -4.72], [6.151, 1.774, -4.719], [4.613, 4.44, -4.722], [-3.078, 7.105, -4.723], [-0.002, 1.773, -4.722], [-1.543, 4.437, -4.722], [-0.002, 7.106, -4.721], [3.079, 1.776, -4.721], [1.535, 4.442, -4.722], [3.077, 7.105, -2.831], [6.153, 1.776, -2.831], [4.615, 4.441, -2.831], [-3.077, 7.105, -2.831], [0.0, 1.776, -2.831], [-1.538, 4.441, -2.831], [0.0, 7.105, -2.831], [3.077, 1.776, -2.831], [1.538, 4.441, -2.831], [1.538, 6.217, -2.204], [4.615, 0.888, -2.204], [3.077, 3.553, -2.204], [4.615, 6.217, -2.204], [7.692, 0.888, -2.204], [6.153, 3.553, -2.204], [-1.538, 6.217, -2.204], [1.538, 0.888, -2.204], [0.0, 3.553, -2.204], [1.538, 6.217, -0.317], [4.615, 0.888, -0.317], [3.077, 3.553, -0.317], [4.615, 6.217, -0.317], [7.692, 0.888, -0.317], [6.153, 3.553, -0.317], [-1.538, 6.217, -0.317], [1.538, 0.888, -0.317], [0.0, 3.553, -0.317], [0.0, 0.0, 0.314], [7.692, 2.664, 0.314], [6.153, 5.329, 0.314], [-1.538, 7.993, 0.314], [1.538, 2.664, 0.314], [0.0, 5.329, 0.314], [1.538, 7.993, 0.314], [4.615, 2.664, 0.314], [3.077, 5.329, 0.314], [0.0, 0.0, 2.206], [7.692, 2.664, 2.206], [6.153, 5.329, 2.206], [-1.538, 7.993, 2.206], [1.538, 2.664, 2.206], [0.0, 5.329, 2.206], [1.538, 7.993, 2.206], [4.615, 2.664, 2.206], [3.077, 5.329, 2.206], [1.538, 6.217, 2.831], [4.615, 0.888, 2.831], [3.077, 3.553, 2.831], [4.615, 6.217, 2.831], [7.692, 0.888, 2.831], [6.153, 3.553, 2.831], [-1.538, 6.217, 2.831], [1.538, 0.888, 2.831], [0.0, 3.553, 2.831], [1.528, 6.216, 4.72], [4.618, 0.89, 4.721], [3.076, 3.552, 4.725], [4.61, 6.217, 4.721], [7.691, 0.887, 4.716], [6.157, 3.56, 4.72], [-1.54, 6.216, 4.722], [1.542, 0.88, 4.721], [-0.001, 3.548, 4.722], [3.065, 7.104, 5.341], [6.158, 1.785, 5.341], [4.617, 4.443, 5.349], [-3.079, 7.096, 5.355], [0.004, 1.766, 5.342], [-1.532, 4.444, 5.355], [-0.01, 7.109, 5.354], [3.078, 1.771, 5.349], [1.532, 4.44, 5.348], [3.047, 7.101, 7.225], [0.013, 1.751, 7.228], [6.166, 1.798, 7.224], [3.078, 1.769, 7.238], [1.527, 4.439, 7.237], [4.617, 4.444, 7.238], [-3.084, 7.08, 7.257], [-0.022, 7.119, 7.253], [-1.519, 4.448, 7.257], [4.592, 7.957, 7.855], [6.13, 0.031, 7.849], [-1.5, 2.665, 7.855], [4.615, 2.669, 7.859], [1.544, 2.659, 7.861], [3.066, 5.32, 7.859], [-1.572, 7.996, 7.898], [0.015, 5.353, 7.897], [6.162, 5.299, 7.9], [4.56, 7.902, 9.74], [6.096, 0.082, 9.728], [4.627, 2.681, 9.742], [-1.436, 2.668, 9.741], [3.048, 5.316, 9.744], [1.554, 2.645, 9.747], [-1.621, 7.999, 9.83], [0.035, 5.394, 9.83], [6.18, 5.259, 9.835], [2.935, 7.103, 10.376], [0.062, 1.657, 10.385], [6.229, 1.877, 10.383], [3.104, 1.804, 10.444], [1.54, 4.407, 10.442], [-0.038, 7.218, 10.446], [-3.161, 7.022, 10.45], [4.574, 4.439, 10.444], [-1.434, 4.416, 10.45], [6.274, 4.784, 12.947], [0.406, 5.753, 12.954], [2.484, 0.179, 12.95], [3.053, 3.566, 13.044], [-0.372, 2.521, 13.076], [5.65, 1.157, 13.094], [3.852, 7.05, 13.082], [7.659, 0.897, 14.848], [0.48, 0.562, 14.889], [-1.557, 6.238, 14.846], [6.939, 2.863, 14.885], [1.075, 3.924, 14.883], [1.696, 2.042, 14.858], [1.741, 7.3, 14.886], [2.396, 5.497, 14.859], [4.361, 5.091, 14.885], [5.038, 3.195, 14.874], [-3.491, 6.662, 14.897], [3.713, 1.677, 14.885], [-0.245, 7.686, 14.9], [-0.978, 4.357, 14.897], [6.338, 4.724, 16.786], [0.411, 5.838, 16.785], [2.404, 0.145, 16.787], [-0.263, 2.437, 16.784], [3.72, 6.999, 16.782], [5.676, 1.279, 16.781], [3.048, 3.57, 16.787], [4.368, 5.085, 18.681], [-1.556, 6.236, 18.683], [0.418, 0.522, 18.678], [6.998, 2.809, 18.674], [1.741, 7.374, 18.68], [3.705, 1.658, 18.682], [1.068, 3.938, 18.679], [5.019, 3.203, 18.678], [-0.909, 4.333, 18.678], [-3.547, 6.623, 18.682], [7.651, 0.904, 18.681], [2.395, 5.482, 18.673], [-0.254, 7.756, 18.68], [1.72, 2.043, 18.681], [6.357, 4.722, 20.558], [0.428, 5.839, 20.559], [2.389, 0.133, 20.568], [-0.266, 2.423, 20.553], [3.701, 6.997, 20.559], [5.685, 1.305, 20.566], [3.037, 3.566, 20.556]]}}, {"contact_face": "(10-10)", "contact_strains_percent": [6.5, -3.4], "area_angstrom2": 65.6, "formula": "C73B44Si72Y25", "electron_barrier_eV": 0.98, "hole_barrier_eV": 1.92, "interface_energy_J_per_m2": 1.8, "rough_electron_barrier_at_the_opposite_face_eV": 2.13, "k_mesh": [4, 4, 1], "largest_force_eV_per_angstrom": 0.182, "relaxation_settled": true, "thickest_mixed_layer_angstrom": 0.1, "contact_atoms": 69, "contact_atoms_over_3.6_angstrom_from_the_semiconductors": 51, "structure_from_the_learned_potential": {"lattice_angstrom": [[-1.538, 7.993, 0.0], [-7.692, -2.664, 0.0], [2.074, -2.202, 37.28]], "species": ["Y", "Y", "Y", "Y", "Y", "B", "B", "B", "B", "B", "B", "B", "B", "B", "B", "Y", "Y", "Y", "Y", "Y", "C", "C", "C", "C", "C", "C", "C", "C", "Si", "Si", "Si", "Si", "Si", "Si", "Si", "Si", "C", "C", "C", "C", "C", "C", "C", "C", "Si", "Si", "Si", "Si", "Si", "Si", "Si", "Si", "C", "C", "C", "C", "C", "C", "C", "C", "Si", "Si", "Si", "Si", "Si", "Si", "Si", "Si", "C", "C", "C", "C", "C", "C", "C", "C", "Si", "Si", "Si", "Si", "Si", "Si", "Si", "Si", "C", "C", "C", "C", "C", "C", "C", "C", "Si", "Si", "Si", "Si", "Si", "Si", "Si", "Si", "C", "C", "C", "C", "C", "C", "C", "C", "Si", "Si", "Si", "Si", "Si", "Si", "Si", "Si", "C", "C", "C", "C", "C", "C", "C", "C", "Si", "Si", "Si", "Si", "Si", "Si", "Si", "Si", "C", "C", "C", "C", "C", "C", "C", "C", "Si", "Si", "Si", "Si", "Si", "Si", "Si", "Si", "C", "C", "C", "C", "C", "C", "C", "C", "Si", "Si", "Si", "Si", "Si", "Si", "Si", "Si", "C", "B", "B", "B", "B", "Y", "Y", "Y", "Y", "Y", "B", "B", "B", "B", "B", "B", "B", "B", "B", "B", "Y", "Y", "Y", "Y", "Y", "B", "B", "B", "B", "B", "B", "B", "B", "B", "B", "Y", "Y", "Y", "Y", "Y", "B", "B", "B", "B", "B", "B", "B", "B", "B", "B"], "cartesian_positions_angstrom": [[-2.987, 3.669, -15.509], [-5.14, 6.331, -15.512], [-0.837, 1.015, -15.501], [-5.746, 1.011, -15.502], [-7.907, 3.686, -15.499], [-8.206, 1.015, -14.558], [-6.064, -1.658, -14.55], [-2.671, 6.344, -14.529], [-5.451, 3.658, -14.51], [-3.291, 1.004, -14.483], [-1.605, 4.991, -13.814], [-2.22, -0.343, -13.814], [-7.135, -0.322, -13.796], [-4.357, 2.346, -13.8], [-6.513, 5.012, -13.786], [-4.0, 4.984, -12.431], [-4.672, -0.423, -12.416], [-6.911, 2.365, -12.383], [-1.835, 2.46, -12.356], [-9.011, 5.146, -12.326], [-1.513, 0.912, -10.451], [-3.086, 3.565, -10.438], [-7.708, 0.922, -10.432], [-1.529, 6.254, -10.425], [-6.133, -1.775, -10.419], [-4.658, 6.199, -10.393], [-6.134, 3.51, -10.354], [-4.632, 0.838, -10.332], [-3.107, 7.122, -9.852], [-1.544, 4.482, -9.838], [-7.662, -0.853, -9.832], [-3.108, 1.764, -9.809], [-7.652, 4.437, -9.79], [-4.64, 4.403, -9.74], [-6.141, 1.734, -9.729], [-4.626, -0.941, -9.694], [-3.082, 7.111, -7.904], [-1.543, 4.451, -7.895], [-7.69, -0.88, -7.891], [-3.073, 1.777, -7.884], [-7.692, 4.443, -7.867], [-4.612, 4.436, -7.842], [-6.161, 1.767, -7.831], [-4.619, -0.901, -7.813], [-0.006, 0.006, -7.274], [-1.536, 2.674, -7.272], [-3.071, 5.339, -7.26], [-7.704, 2.667, -7.25], [-3.069, 0.002, -7.249], [-4.611, 2.655, -7.236], [-6.164, -0.008, -7.226], [-6.157, 5.314, -7.221], [-6.157, -0.004, -5.329], [-7.696, 2.665, -5.343], [-3.075, 0.001, -5.344], [-4.614, 2.661, -5.337], [-6.155, 5.323, -5.327], [-0.004, 0.002, -5.356], [-1.54, 2.667, -5.356], [-3.076, 5.333, -5.349], [-7.697, -0.89, -4.728], [-1.54, 4.441, -4.729], [-4.614, -0.889, -4.724], [-6.157, 1.776, -4.724], [-7.699, 4.44, -4.726], [-3.075, 7.107, -4.729], [-3.073, 1.777, -4.727], [-4.611, 4.44, -4.724], [-7.692, -0.888, -2.831], [-1.538, 4.441, -2.831], [-4.615, -0.888, -2.831], [-6.153, 1.776, -2.831], [-7.692, 4.441, -2.831], [-3.077, 7.105, -2.831], [-3.077, 1.776, -2.831], [-4.615, 4.441, -2.831], [-1.538, 0.888, -2.204], [-3.077, 3.553, -2.204], [-6.153, -1.776, -2.204], [-7.692, 0.888, -2.204], [-1.538, 6.217, -2.204], [-4.615, 6.217, -2.204], [-4.615, 0.888, -2.204], [-6.153, 3.553, -2.204], [-1.538, 0.888, -0.317], [-3.077, 3.553, -0.317], [-6.153, -1.776, -0.317], [-7.692, 0.888, -0.317], [-1.538, 6.217, -0.317], [-4.615, 6.217, -0.317], [-4.615, 0.888, -0.317], [-6.153, 3.553, -0.317], [-6.153, 0.0, 0.314], [-7.692, 2.664, 0.314], [-3.077, 0.0, 0.314], [-4.615, 2.664, 0.314], [-6.153, 5.329, 0.314], [0.0, 0.0, 0.314], [-1.538, 2.664, 0.314], [-3.077, 5.329, 0.314], [-6.153, 0.0, 2.206], [-7.692, 2.664, 2.206], [-3.077, 0.0, 2.206], [-4.615, 2.664, 2.206], [-6.153, 5.329, 2.206], [0.0, 0.0, 2.206], [-1.538, 2.664, 2.206], [-3.077, 5.329, 2.206], [-1.538, 0.888, 2.831], [-3.077, 3.553, 2.831], [-6.153, -1.776, 2.831], [-7.692, 0.888, 2.831], [-1.538, 6.217, 2.831], [-4.615, 6.217, 2.831], [-4.615, 0.888, 2.831], [-6.153, 3.553, 2.831], [-1.531, 0.886, 4.728], [-3.066, 3.554, 4.718], [-6.163, -1.776, 4.724], [-7.698, 0.884, 4.735], [-1.542, 6.208, 4.721], [-4.613, 6.224, 4.714], [-4.614, 0.899, 4.721], [-6.157, 3.554, 4.723], [-7.695, -0.889, 5.377], [-1.539, 4.44, 5.372], [-4.622, -0.88, 5.322], [-6.163, 1.774, 5.349], [-7.707, 4.436, 5.344], [-3.069, 7.101, 5.349], [-3.062, 1.782, 5.345], [-4.604, 4.444, 5.319], [-4.598, 4.443, 7.187], [-4.623, -0.883, 7.194], [-3.054, 1.782, 7.239], [-3.063, 7.102, 7.244], [-7.717, 4.436, 7.234], [-6.167, 1.767, 7.243], [-1.541, 4.453, 7.296], [-7.696, -0.885, 7.304], [-6.153, 5.318, 7.754], [-4.619, 2.667, 7.796], [-3.077, -0.017, 7.812], [-6.137, -0.007, 7.894], [-3.095, 5.341, 7.9], [-7.686, 2.678, 7.908], [-1.543, 7.992, 7.929], [-1.533, 2.691, 7.942], [-6.136, 5.274, 9.576], [-3.097, -0.027, 9.664], [-4.624, 2.648, 9.652], [-3.138, 5.376, 9.844], [-6.113, -0.038, 9.844], [-7.666, 2.698, 9.847], [-0.007, 0.014, 9.898], [-1.56, 2.729, 9.914], [-3.142, 1.729, 10.269], [-4.568, -1.062, 10.353], [-4.683, 4.372, 10.325], [-6.098, 1.773, 10.399], [-7.599, 4.522, 10.45], [-3.165, 7.184, 10.492], [-7.688, -0.846, 10.52], [-1.564, 4.613, 10.554], [-3.359, 1.448, 12.046], [-6.703, 5.51, 12.244], [-1.619, 5.3, 12.463], [-2.485, 0.287, 12.551], [-4.178, 2.474, 12.738], [-5.193, 0.021, 12.924], [-1.479, 7.951, 12.928], [-1.615, 2.864, 12.984], [-4.123, 5.505, 13.005], [-6.828, 2.942, 13.004], [-6.662, 5.495, 14.008], [-1.608, 5.389, 14.114], [-2.297, 0.092, 14.228], [-4.458, 2.866, 14.292], [-7.221, 0.171, 14.45], [-5.497, 4.124, 15.097], [-6.198, -1.129, 15.127], [-2.782, 6.809, 15.108], [-3.358, 1.467, 15.14], [-8.252, 1.422, 15.174], [-3.037, 4.136, 16.021], [-5.249, 6.802, 15.979], [-7.986, 4.142, 15.981], [-5.813, 1.484, 16.052], [-0.924, 1.448, 16.041], [-8.284, 1.482, 17.022], [-2.758, 6.782, 16.964], [-5.532, 4.167, 16.959], [-3.366, 1.469, 16.995], [-6.143, -1.216, 16.994], [-1.678, 5.47, 17.948], [-2.3, 0.134, 17.953], [-6.603, 5.469, 17.931], [-4.439, 2.808, 17.957], [-7.219, 0.146, 17.971], [-4.142, 5.471, 18.884], [-4.757, 0.135, 18.892], [-9.061, 5.466, 18.89], [-6.911, 2.812, 18.893], [-1.985, 2.804, 18.901], [-1.682, 5.477, 19.839], [-2.294, 0.13, 19.835], [-6.598, 5.465, 19.834], [-4.449, 2.805, 19.834], [-7.213, 0.139, 19.845], [-2.754, 6.801, 20.76], [-3.374, 1.468, 20.771], [-6.136, -1.189, 20.779], [-5.528, 4.14, 20.773], [-8.29, 1.48, 20.778]]}, "structure_relaxed_in_r2scan": {"lattice_angstrom": [[-1.538, 7.993, 0.0], [-7.692, -2.664, 0.0], [2.354, -2.284, 37.114]], "species": ["Y", "Y", "Y", "Y", "Y", "B", "B", "B", "B", "B", "B", "B", "B", "B", "B", "Y", "Y", "Y", "Y", "Y", "C", "C", "C", "C", "C", "C", "C", "C", "Si", "Si", "Si", "Si", "Si", "Si", "Si", "Si", "C", "C", "C", "C", "C", "C", "C", "C", "Si", "Si", "Si", "Si", "Si", "Si", "Si", "Si", "C", "C", "C", "C", "C", "C", "C", "C", "Si", "Si", "Si", "Si", "Si", "Si", "Si", "Si", "C", "C", "C", "C", "C", "C", "C", "C", "Si", "Si", "Si", "Si", "Si", "Si", "Si", "Si", "C", "C", "C", "C", "C", "C", "C", "C", "Si", "Si", "Si", "Si", "Si", "Si", "Si", "Si", "C", "C", "C", "C", "C", "C", "C", "C", "Si", "Si", "Si", "Si", "Si", "Si", "Si", "Si", "C", "C", "C", "C", "C", "C", "C", "C", "Si", "Si", "Si", "Si", "Si", "Si", "Si", "Si", "C", "C", "C", "C", "C", "C", "C", "C", "Si", "Si", "Si", "Si", "Si", "Si", "Si", "Si", "C", "C", "C", "C", "C", "C", "C", "C", "Si", "Si", "Si", "Si", "Si", "Si", "Si", "Si", "C", "B", "B", "B", "B", "Y", "Y", "Y", "Y", "Y", "B", "B", "B", "B", "B", "B", "B", "B", "B", "B", "Y", "Y", "Y", "Y", "Y", "B", "B", "B", "B", "B", "B", "B", "B", "B", "B", "Y", "Y", "Y", "Y", "Y", "B", "B", "B", "B", "B", "B", "B", "B", "B", "B"], "cartesian_positions_angstrom": [[-2.973, 3.666, -15.441], [-5.134, 6.319, -15.446], [-0.827, 1.019, -15.435], [-5.73, 1.014, -15.442], [-7.9, 3.69, -15.432], [-8.19, 1.019, -14.535], [-6.061, -1.651, -14.532], [-2.664, 6.35, -14.497], [-5.44, 3.66, -14.496], [-3.272, 1.006, -14.441], [-1.597, 5.011, -13.798], [-2.231, -0.344, -13.793], [-7.109, -0.305, -13.795], [-4.355, 2.33, -13.774], [-6.507, 4.999, -13.773], [-3.99, 4.971, -12.365], [-4.684, -0.452, -12.367], [-6.901, 2.359, -12.335], [-1.759, 2.516, -12.236], [-9.041, 5.144, -12.233], [-1.508, 0.896, -10.458], [-3.085, 3.564, -10.433], [-7.711, 0.906, -10.443], [-1.524, 6.231, -10.435], [-6.131, -1.778, -10.429], [-4.66, 6.21, -10.394], [-6.124, 3.516, -10.364], [-4.64, 0.846, -10.342], [-3.109, 7.112, -9.828], [-1.541, 4.472, -9.808], [-7.656, -0.862, -9.802], [-3.119, 1.756, -9.801], [-7.638, 4.434, -9.778], [-4.645, 4.405, -9.722], [-6.136, 1.734, -9.717], [-4.63, -0.936, -9.678], [-3.076, 7.11, -7.899], [-1.544, 4.449, -7.885], [-7.689, -0.884, -7.884], [-3.068, 1.775, -7.887], [-7.688, 4.441, -7.868], [-4.61, 4.437, -7.842], [-6.162, 1.77, -7.835], [-4.622, -0.897, -7.814], [-0.001, 0.002, -7.264], [-1.535, 2.672, -7.263], [-3.071, 5.338, -7.251], [-7.703, 2.665, -7.242], [-3.068, 0.001, -7.246], [-4.608, 2.655, -7.237], [-6.165, -0.004, -7.221], [-6.154, 5.318, -7.218], [-6.158, -0.002, -5.33], [-7.695, 2.665, -5.342], [-3.073, 0.0, -5.345], [-4.611, 2.66, -5.34], [-6.154, 5.323, -5.329], [-0.0, 0.001, -5.354], [-1.538, 2.667, -5.353], [-3.076, 5.333, -5.346], [-7.697, -0.89, -4.724], [-1.54, 4.441, -4.726], [-4.614, -0.888, -4.722], [-6.155, 1.777, -4.722], [-7.696, 4.439, -4.722], [-3.074, 7.107, -4.726], [-3.071, 1.776, -4.725], [-4.611, 4.439, -4.723], [-7.692, -0.888, -2.831], [-1.538, 4.441, -2.831], [-4.615, -0.888, -2.831], [-6.153, 1.776, -2.831], [-7.692, 4.441, -2.831], [-3.077, 7.105, -2.831], [-3.077, 1.776, -2.831], [-4.615, 4.441, -2.831], [-1.538, 0.888, -2.204], [-3.077, 3.553, -2.204], [-6.153, -1.776, -2.204], [-7.692, 0.888, -2.204], [-1.538, 6.217, -2.204], [-4.615, 6.217, -2.204], [-4.615, 0.888, -2.204], [-6.153, 3.553, -2.204], [-1.538, 0.888, -0.317], [-3.077, 3.553, -0.317], [-6.153, -1.776, -0.317], [-7.692, 0.888, -0.317], [-1.538, 6.217, -0.317], [-4.615, 6.217, -0.317], [-4.615, 0.888, -0.317], [-6.153, 3.553, -0.317], [-6.153, 0.0, 0.314], [-7.692, 2.664, 0.314], [-3.077, 0.0, 0.314], [-4.615, 2.664, 0.314], [-6.153, 5.329, 0.314], [0.0, 0.0, 0.314], [-1.538, 2.664, 0.314], [-3.077, 5.329, 0.314], [-6.153, 0.0, 2.206], [-7.692, 2.664, 2.206], [-3.077, 0.0, 2.206], [-4.615, 2.664, 2.206], [-6.153, 5.329, 2.206], [0.0, 0.0, 2.206], [-1.538, 2.664, 2.206], [-3.077, 5.329, 2.206], [-1.538, 0.888, 2.831], [-3.077, 3.553, 2.831], [-6.153, -1.776, 2.831], [-7.692, 0.888, 2.831], [-1.538, 6.217, 2.831], [-4.615, 6.217, 2.831], [-4.615, 0.888, 2.831], [-6.153, 3.553, 2.831], [-1.539, 0.884, 4.737], [-3.066, 3.546, 4.718], [-6.164, -1.774, 4.723], [-7.698, 0.885, 4.743], [-1.553, 6.205, 4.719], [-4.616, 6.219, 4.718], [-4.613, 0.906, 4.718], [-6.155, 3.555, 4.722], [-7.701, -0.89, 5.375], [-1.546, 4.437, 5.374], [-4.618, -0.872, 5.311], [-6.156, 1.779, 5.351], [-7.714, 4.432, 5.321], [-3.076, 7.098, 5.357], [-3.068, 1.782, 5.362], [-4.597, 4.435, 5.32], [-4.591, 4.43, 7.194], [-4.615, -0.876, 7.175], [-3.061, 1.793, 7.269], [-3.074, 7.101, 7.266], [-7.717, 4.428, 7.191], [-6.151, 1.776, 7.246], [-1.555, 4.442, 7.303], [-7.698, -0.895, 7.298], [-6.156, 5.314, 7.687], [-4.615, 2.671, 7.87], [-3.081, 0.005, 7.836], [-6.139, -0.008, 7.863], [-3.105, 5.339, 7.924], [-7.687, 2.669, 7.876], [-1.532, 7.977, 7.912], [-1.533, 2.68, 7.971], [-6.168, 5.285, 9.478], [-3.1, 0.015, 9.701], [-4.628, 2.682, 9.777], [-3.155, 5.38, 9.914], [-6.102, -0.061, 9.769], [-7.659, 2.672, 9.764], [0.024, -0.02, 9.867], [-1.544, 2.714, 9.951], [-3.148, 1.758, 10.436], [-4.567, -1.059, 10.216], [-4.779, 4.459, 10.333], [-6.13, 1.707, 10.438], [-7.569, 4.456, 10.365], [-3.143, 7.222, 10.506], [-7.629, -0.892, 10.497], [-1.522, 4.608, 10.544], [-3.157, 1.342, 12.243], [-6.31, 5.309, 12.1], [-1.376, 5.252, 12.454], [-2.214, 0.118, 12.492], [-3.691, 1.983, 13.568], [-5.016, -0.14, 12.801], [-1.171, 7.874, 12.893], [-1.307, 2.77, 12.896], [-3.805, 5.53, 12.944], [-6.581, 2.788, 13.014], [-6.393, 5.416, 13.997], [-1.334, 5.303, 14.108], [-1.921, -0.105, 14.18], [-4.429, 3.244, 14.163], [-6.928, 0.103, 14.398], [-5.309, 4.237, 15.046], [-5.898, -1.212, 15.058], [-2.465, 6.66, 15.057], [-2.97, 1.167, 15.042], [-7.972, 1.343, 15.13], [-2.759, 4.036, 15.934], [-4.953, 6.709, 15.936], [-7.724, 4.053, 15.956], [-5.47, 1.457, 15.901], [-0.616, 1.36, 15.977], [-7.987, 1.385, 16.951], [-2.464, 6.687, 16.935], [-5.264, 4.13, 16.926], [-3.055, 1.341, 16.883], [-5.849, -1.296, 16.906], [-1.394, 5.39, 17.902], [-2.005, 0.031, 17.883], [-6.318, 5.394, 17.89], [-4.15, 2.735, 17.866], [-6.928, 0.084, 17.888], [-3.852, 5.388, 18.835], [-4.471, 0.068, 18.817], [-8.772, 5.398, 18.829], [-6.616, 2.719, 18.811], [-1.69, 2.719, 18.838], [-1.387, 5.39, 19.752], [-2.009, 0.053, 19.74], [-6.314, 5.394, 19.741], [-4.162, 2.72, 19.726], [-6.915, 0.062, 19.746], [-2.455, 6.719, 20.693], [-3.08, 1.379, 20.686], [-5.848, -1.268, 20.693], [-5.246, 4.058, 20.686], [-8.004, 1.406, 20.702]]}}], "notes_on_the_results": {"notes": ["the search could add or remove atoms at the chemical potentials given, as if from a reservoir, and the interface energy includes what that gained; had the two crystals been their only source, with pure elements left over, the same cells would give 2.21 J/m², or less if those elements reacted in turn"]}, "run_times": ["structure search with the learned potential PET-MAD, 7 runs (84 to 253 atoms): 467 to 1,168 s each on 16 vCPUs (AMD EPYC, Intel Xeon).", "r²SCAN relaxation in our DFT code, 3 runs (214 to 232 atoms): 217 to 566 s each on 16 vCPUs (AMD EPYC, Intel Xeon).", "r²SCAN single point in our DFT code (214 atoms): 517 s on 16 vCPUs (AMD EPYC).", "r²SCAN single point in our DFT code, 2 runs (214 to 232 atoms): 137 to 255 s each on 16 vCPUs (AMD EPYC, Intel Xeon)."]}